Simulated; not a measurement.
{"formula": "CaNi3Al2", "space_group": "P6/mmm", "property": "relaxed structure and formation energy", "method": {"name": "r²SCAN", "program": "dft", "known_error": "On alloys and other crystals with few anions or none in our tests, it missed measured formation enthalpies by 0.05 eV per atom and volumes by 1.5% on average. Its competing phases and elements may have used one too. Put on one zero, their energies agreed within 0.13 meV per atom in nine of ten, but about one magnetic run in fifty ended in another state."}, "notes": ["A learned potential took the relaxation's first steps, and DFT finished it. No distortion of lower symmetry was looked for, except any that an order of spins or orbitals brings, so the crystal may be unstable against one.", "The hull is built from a list of measured and predicted phases of these elements, in the same method. Most of those were relaxed by a learned potential and then loosely by DFT, which in a few left the potential's cell as it was.", "In our tests the cohesive energies of 22 transition metals missed by 0.4 eV per atom on average, and a compound carries its elements' errors in proportion.", "The states at the Fermi level are averaged over about 0.1 eV.", "The formation energy is relative to fcc Ca, ferromagnetic fcc Ni and fcc Al.", "Our list of phases has no other structure of this formula, so none was compared."], "values": {"formation_energy_eV_per_atom": -0.469, "energy_above_hull_meV_per_atom": 22, "cohesive_energy_eV_per_atom": 4.34, "band_gap_eV": 0.0, "states_at_fermi_level_per_eV_per_atom": 0.29, "unenhanced_sommerfeld_coefficient_mJ_per_K2_per_mol_of_atoms": 0.69, "density_g_per_cm3": 5.02, "volume_Å3_per_atom": 14.88, "magnetic_order": "none", "dimensions_of_bonding": 3, "is_polar": false, "nearest_neighbours_Å": {"Ni–Al": 2.41, "Ca–Al": 3.03}, "neighbours": {"Ca": "6 Al at 3.03 Å, 12 Ni at 3.22 Å and 2 Ca at 3.75 Å", "Ni": "4 Al at 2.41 Å, 4 Ni at 2.62 Å and 4 Ca at 3.22 Å [icosahedron]", "Al": "6 Ni at 2.41 Å, 3 Ca at 3.03 Å and 3 Al at 3.03 Å"}, "lowest_mixture_of_other_formulas": [{"formula": "NiAl", "space_group": "Pm-3m", "share_of_atoms": 0.5, "formation_energy_eV_per_atom": -0.676, "structure_is_from": "the Materials Project"}, {"formula": "Ca3Ni2", "space_group": "C2/m", "share_of_atoms": 0.278, "formation_energy_eV_per_atom": -0.102, "structure_is_from": "our own calculations"}, {"formula": "Ni5Al3", "space_group": "Cmmm", "share_of_atoms": 0.222, "formation_energy_eV_per_atom": -0.559, "structure_is_from": "the Materials Project"}], "energy_above_that_mixture_meV_per_atom": 22}, "structure": {"cell": {"a": 5.243, "c": 3.751}, "sites": [["Ca", "1a", 0, 0, 0], ["Ni", "3g", 0.5, 0, 0.5], ["Al", "2c", "1/3", "2/3", 0]], "relaxed_in": "r²SCAN", "before_relaxation": {"source": "a calculated one from the Alexandria database", "space_group": "P6/mmm", "cell": {"a": 5.276, "c": 3.802}, "sites": [["Ca", "1a", 0, 0, 0], ["Ni", "3g", 0.5, 0, 0.5], ["Al", "2c", "1/3", "2/3", 0]]}}, "notes_on_the_results": {"notes": ["The relaxed crystal is itself among the listed phases, one from Alexandria.", "No lower state came from starting with parallel spins."]}, "run_times": {"relaxation_and_ground_state": ["The learned potential PET-OMat, first guess at the structure, which DFT may not use (6 atoms): 10 s on 4 vCPUs (Intel Xeon).", "r²SCAN single point, 5 runs (6 atoms): from 7 s (490 k-points, spin-polarised, light settings) to 20 s (150 k-points, spin-polarised) on 4 vCPUs, summing to 59 s.", "r²SCAN relaxation, 2 runs (6 atoms): 7 s (490 k-points, 6 steps) and 14 s (1,300 k-points, 4 steps) on 4 vCPUs (AMD EPYC 9R45).", "r²SCAN single point with band energies (6 atoms, 704 k-points, bands at 230 k-points): 12 s on 4 vCPUs (Intel Xeon Platinum 8488C).", "Together these used 6.8 vCPU-minutes."]}}